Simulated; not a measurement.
{"material": "amorphous SiO₂/largely crystalline HfO₂ with an oxide layer of Ac", "family": "dipole layers between amorphous silica and largely crystalline hafnia", "design": {"dopant": "Ac", "codopant": null, "share": 50}, "added_cations_1e14_per_cm2": {"Ac": 7.26}, "method": "Learned potentials made this structure. NEP89 quenched the two films, and PET-MAD relaxed them, and then, with every mass set to 25 u, melted the middle of the stack at 5000 K, held it at 3200 K for 4.5 ps, cooled it to 1400 K in 9 ps and then to 100 K, and relaxed it. r²SCAN at 500 eV (PAW, Γ point, dipole correction) then relaxed it for up to 12 steps, towards 0.12 eV/Å. Atoms tagged 0 stayed where the potentials put them, and those tagged 2 moved as one body. The undoped stacks' and crystalline oxides' values were calculated beforehand in the DFT code, with the same PAW files. A threshold shift is the vacuum step of a blank, which is the same stack with a layer of HfO₂, less this stack's.", "check_against_measurements": "This method missed its check: for six elements, differences between mean shifts were 0.32 V off, where 0.25 was allowed and predicting no change gives 0.44. That supports a large change's direction, and not its size. The other quantities are unchecked. No measured shift was compared for Ac.", "limits": "There is no silicon channel, gate metal or fixed charge, and the layer was put at the interface by hand. The potentials have no explicit long-range electrostatics. PET-MAD's energies favour large dipoles more than r²SCAN's do, so it probably exaggerates differences between layers. The slab's free faces can set its gap. The melt's height is fixed by an assumed volume for each oxide, which the added thickness mostly repeats.", "note": "This is one small glass. Its step scatters from glass to glass by 0.6 to 1.2 V, depending on the layer, so only the mean of many is a prediction. A state's shares are as the DFT code divides it among the atoms, and another division would give other shares.", "zero_of_the_shifts": "The blank only adds HfO₂ to HfO₂, which should shift nothing, yet its vacuum step lies 0.26 ± 0.05 V from that of the stack with no layer, for an unknown cause. So the zero of these shifts is unsure by about that much, and those from the blank were mostly more negative than the measured ones.", "threshold_shift_of_all_cells_V": {"mean": -0.705, "standard_error": 0.076, "cells": 128, "mean_from_the_stack_with_no_layer": -0.44}, "r2SCAN": {"vacuum_step_hafnia_less_silica_eV": 0.28, "slab_gap_eV": 3.777, "highest_filled_state_shares": {"O": 0.95, "Si": 0.0, "Hf": 0.04, "Ac": 0.0}, "lowest_empty_state_shares": {"O": 0.7, "Si": 0.19, "Hf": 0.01, "Ac": 0.1}, "threshold_shift_V": -2.186, "largest_force_left_eV_per_angstrom": 0.071, "dopants": {"Ac": {"effective_coordination_number": 5.6, "oxygen_bond_angstrom": 2.531, "share_of_its_oxygens_on_Si": 0.37, "share_of_its_oxygens_on_Hf": 0.66}}, "Si_O_Si_bridges": 43, "oxygens_on_one_Si": 10, "O_O_bonds": 0}, "structure_from_the_learned_potentials": {"cell_angstrom": [10.5, 10.5, 30.0], "elements": "O O O O O Si O Si O O O O Si O Si O Si O Si O O O O Si O Si Si Si O Si O O O Si O Si Si O Si Si O O Si O O Si O Si O O O O O O O Si Si O O O O Si O O O O O O Si O O Si O Hf O O O O Hf Hf O O Hf O O Hf O O Hf O Hf O O O O O Hf O Hf O O O O O O O Hf O O O Hf Hf Hf O O Hf O Hf Hf O O O Hf Hf Hf O O O O O O Hf Hf Hf O O Hf O O O O O O Hf Ac O Ac O Ac O O Ac O O Ac O Ac O O Ac Ac O O O", "tags": "00010111010101100110000000010110111000000010110111001100010111111011110112222121121122112121222212112222122121122112121222111122211211121111121211111111111111111111", "positions_angstrom": [[1.98, 3.914, 7.961], [7.871, 2.614, 8.079], [5.545, 5.747, 6.583], [4.764, 7.893, 10.203], [4.013, 0.08, 6.003], [1.36, 1.696, 11.887], [2.94, 4.081, 10.367], [1.704, 4.581, 11.248], [9.98, 6.447, 5.201], [8.607, 2.724, 12.595], [4.756, 4.007, 8.35], [5.285, 1.528, 13.657], [0.583, 4.335, 8.69], [6.906, 9.418, 10.143], [4.046, 8.809, 11.358], [0.914, 9.46, 8.94], [7.845, 2.907, 6.464], [1.001, 3.281, 11.966], [2.099, 0.008, 9.521], [8.814, 4.104, 5.942], [8.344, 1.584, 5.628], [6.611, 7.559, 8.26], [1.002, 4.284, 5.547], [5.262, 9.753, 6.619], [1.362, 9.98, 6.426], [8.335, 0.04, 6.151], [10.143, 5.045, 6.041], [8.915, 1.271, 11.968], [5.351, 8.254, 5.995], [9.725, 3.293, 16.036], [7.927, 0.062, 12.409], [2.798, 0.661, 8.254], [1.773, 5.725, 12.341], [7.013, 9.285, 11.782], [2.807, 1.586, 12.619], [9.176, 7.733, 5.839], [5.084, 4.227, 6.781], [10.095, 8.07, 7.136], [2.203, 3.553, 6.373], [0.196, 9.522, 7.492], [6.27, 3.27, 6.213], [4.989, 9.603, 8.206], [4.391, 2.232, 12.563], [9.394, 0.018, 7.406], [8.838, 1.395, 10.354], [4.509, 3.838, 10.001], [2.123, 1.965, 6.068], [5.314, 5.051, 12.486], [7.832, 7.971, 12.171], [5.268, 5.014, 10.836], [6.756, 10.362, 6.49], [8.835, 9.25, 5.222], [5.389, 9.351, 12.234], [2.948, 8.291, 12.383], [10.26, 2.956, 8.863], [2.582, 0.539, 6.655], [6.294, 7.138, 6.712], [3.218, 9.899, 10.466], [7.734, 7.048, 6.032], [6.9, 4.637, 12.757], [8.217, 3.941, 10.353], [8.286, 4.213, 11.974], [9.3, 5.412, 12.315], [4.963, 6.327, 13.329], [1.372, 1.161, 10.381], [10.331, 5.324, 7.644], [4.803, 2.442, 10.912], [0.698, 5.164, 10.077], [8.755, 2.717, 9.408], [4.234, 3.856, 13.006], [3.7, 4.014, 5.964], [5.833, 8.622, 9.203], [2.822, 8.191, 18.358], [1.788, 7.311, 23.271], [5.286, 0.628, 24.799], [0.038, 0.941, 22.973], [5.285, 3.435, 24.737], [8.97, 3.891, 17.381], [8.789, 2.061, 23.266], [9.092, 8.937, 17.966], [2.458, 6.617, 15.594], [1.786, 0.628, 24.794], [3.641, 8.006, 20.338], [5.414, 7.197, 21.028], [5.29, 8.688, 24.745], [5.289, 7.312, 23.276], [6.551, 8.115, 15.091], [1.769, 1.814, 21.21], [3.539, 9.977, 24.37], [1.856, 7.462, 21.145], [0.04, 9.979, 24.369], [7.948, 9.876, 16.598], [3.538, 0.942, 22.979], [8.788, 5.876, 24.796], [5.283, 5.874, 24.799], [7.042, 8.72, 22.794], [1.922, 3.214, 18.029], [0.038, 6.194, 22.977], [7.558, 6.574, 19.803], [5.142, 1.921, 21.068], [1.786, 5.875, 24.792], [3.538, 6.195, 22.976], [1.784, 3.435, 24.732], [7.037, 6.196, 22.984], [3.665, 6.117, 19.454], [3.531, 3.465, 22.782], [0.035, 4.724, 24.361], [7.231, 1.9, 18.513], [0.038, 8.715, 22.791], [2.754, 1.2, 18.228], [0.134, 8.391, 20.654], [3.534, 4.725, 24.363], [5.287, 2.061, 23.27], [6.83, 4.646, 19.801], [3.265, 4.19, 16.812], [7.039, 9.978, 24.375], [4.369, 9.916, 20.072], [1.787, 2.06, 23.263], [8.382, 3.333, 19.325], [1.791, 8.686, 24.74], [8.787, 3.437, 24.735], [0.033, 3.466, 22.778], [6.263, 8.387, 17.028], [2.077, 9.904, 17.692], [0.055, 1.134, 20.419], [0.073, 2.515, 19.035], [7.036, 3.469, 22.784], [7.038, 0.946, 22.985], [8.79, 8.687, 24.748], [8.875, 2.068, 15.435], [7.845, 6.787, 17.75], [7.036, 4.726, 24.368], [9.839, 5.922, 17.594], [3.417, 1.232, 20.253], [8.808, 7.45, 21.124], [8.793, 0.629, 24.796], [3.137, 6.198, 17.51], [5.151, 9.982, 16.771], [1.192, 5.182, 17.928], [1.414, 10.01, 20.022], [10.368, 7.574, 18.862], [3.547, 8.719, 22.789], [9.352, 9.956, 19.952], [8.789, 7.314, 23.276], [6.843, 0.08, 20.49], [9.738, 7.695, 16.365], [4.695, 4.544, 20.862], [0.807, 2.829, 16.218], [4.025, 8.242, 14.587], [10.212, 8.111, 13.604], [3.234, 3.223, 19.549], [0.047, 7.424, 11.553], [8.749, 1.998, 20.975], [9.923, 4.821, 15.36], [2.045, 4.592, 14.642], [0.001, 0.925, 12.523], [8.238, 6.718, 14.335], [7.147, 8.674, 19.001], [2.131, 9.753, 15.72], [6.552, 1.31, 16.131], [10.37, 10.008, 15.018], [4.867, 6.986, 16.922], [9.167, 5.322, 19.45], [0.116, 10.176, 17.467]]}, "structure_after_r2SCAN": {"cell_angstrom": [10.5, 10.5, 30.0], "elements": "O O O O O Si O Si O O O O Si O Si O Si O Si O O O O Si O Si Si Si O Si O O O Si O Si Si O Si Si O O Si O O Si O Si O O O O O O O Si Si O O O O Si O O O O O O Si O O Si O Hf O O O O Hf Hf O O Hf O O Hf O O Hf O Hf O O O O O Hf O Hf O O O O O O O Hf O O O Hf Hf Hf O O Hf O Hf Hf O O O Hf Hf Hf O O O O O O Hf Hf Hf O O Hf O O O O O O Hf Ac O Ac O Ac O O Ac O O Ac O Ac O O Ac Ac O O O", "tags": "00010111010101100110000000010110111000000010110111001100010111111011110112222121121122112121222212112222122121122112121222111122211211121111121211111111111111111111", "positions_angstrom": [[1.98, 3.914, 7.961], [7.871, 2.614, 8.079], [5.545, 5.747, 6.583], [4.718, 7.866, 10.151], [4.013, 0.08, 6.003], [1.313, 1.689, 11.859], [2.92, 3.985, 10.342], [1.709, 4.538, 11.221], [9.98, 6.447, 5.201], [8.591, 2.745, 12.554], [4.756, 4.007, 8.35], [5.261, 1.47, 13.571], [0.583, 4.335, 8.69], [6.848, 9.456, 10.125], [4.008, 8.774, 11.319], [0.914, 9.46, 8.94], [7.845, 2.907, 6.464], [0.928, 3.262, 11.888], [2.1, 0.006, 9.52], [8.814, 4.104, 5.942], [8.344, 1.584, 5.628], [6.611, 7.559, 8.26], [1.002, 4.284, 5.547], [5.262, 9.753, 6.619], [1.362, 9.98, 6.426], [8.335, 0.04, 6.151], [10.143, 5.045, 6.041], [8.868, 1.282, 11.953], [5.351, 8.254, 5.995], [9.625, 3.189, 15.946], [7.849, 0.099, 12.377], [2.798, 0.661, 8.254], [1.838, 5.648, 12.33], [6.952, 9.3, 11.769], [2.764, 1.607, 12.58], [9.176, 7.733, 5.839], [5.084, 4.227, 6.781], [10.095, 8.07, 7.136], [2.203, 3.553, 6.373], [0.196, 9.522, 7.492], [6.27, 3.27, 6.213], [4.989, 9.603, 8.206], [4.376, 2.206, 12.502], [9.394, 0.018, 7.406], [8.826, 1.385, 10.33], [4.499, 3.798, 9.989], [2.123, 1.965, 6.068], [5.294, 5.039, 12.438], [7.752, 7.989, 12.131], [5.235, 4.996, 10.788], [6.756, 10.362, 6.49], [8.835, 9.25, 5.222], [5.317, 9.336, 12.194], [2.832, 8.236, 12.24], [10.26, 2.956, 8.863], [2.582, 0.539, 6.655], [6.294, 7.138, 6.712], [3.245, 9.924, 10.439], [7.734, 7.048, 6.032], [6.885, 4.642, 12.7], [8.195, 3.951, 10.317], [8.288, 4.24, 11.94], [9.319, 5.418, 12.254], [4.917, 6.33, 13.23], [1.333, 1.131, 10.36], [10.331, 5.324, 7.644], [4.809, 2.395, 10.858], [0.739, 5.182, 10.048], [8.751, 2.72, 9.414], [4.247, 3.818, 12.95], [3.7, 4.014, 5.964], [5.814, 8.612, 9.208], [2.659, 8.068, 18.264], [1.653, 7.211, 23.168], [5.15, 0.528, 24.695], [-0.098, 0.842, 22.869], [5.149, 3.336, 24.633], [8.848, 3.758, 17.281], [8.654, 1.961, 23.163], [9.001, 8.86, 17.865], [2.354, 6.517, 15.525], [1.65, 0.529, 24.69], [3.499, 7.902, 20.229], [5.267, 7.124, 20.943], [5.154, 8.589, 24.642], [5.154, 7.212, 23.172], [6.413, 8.039, 15.013], [1.633, 1.716, 21.118], [3.404, 9.877, 24.267], [1.715, 7.373, 21.055], [-0.096, 9.879, 24.265], [7.883, 9.779, 16.474], [3.402, 0.843, 22.875], [8.653, 5.776, 24.693], [5.148, 5.775, 24.695], [6.907, 8.62, 22.69], [1.8, 3.122, 17.974], [-0.098, 6.095, 22.873], [7.496, 6.451, 19.671], [5.014, 1.804, 20.987], [1.651, 5.775, 24.688], [3.402, 6.096, 22.873], [1.649, 3.336, 24.628], [6.902, 6.096, 22.88], [3.528, 6.017, 19.373], [3.396, 3.365, 22.678], [-0.1, 4.625, 24.258], [7.129, 1.785, 18.458], [-0.098, 8.616, 22.687], [2.629, 1.129, 18.145], [0.005, 8.301, 20.557], [3.398, 4.625, 24.259], [5.151, 1.961, 23.166], [6.744, 4.55, 19.705], [3.155, 4.088, 16.758], [6.904, 9.878, 24.271], [4.211, 9.816, 19.93], [1.651, 1.96, 23.159], [8.283, 3.222, 19.231], [1.656, 8.587, 24.637], [8.651, 3.337, 24.632], [-0.103, 3.366, 22.674], [6.162, 8.27, 16.945], [1.996, 9.822, 17.621], [-0.073, 1.037, 20.335], [-0.043, 2.432, 18.968], [6.9, 3.37, 22.68], [6.903, 0.846, 22.882], [8.654, 8.588, 24.645], [8.793, 1.967, 15.305], [7.714, 6.62, 17.616], [6.901, 4.626, 24.264], [9.731, 5.828, 17.479], [3.287, 1.141, 20.172], [8.689, 7.343, 21.04], [8.657, 0.53, 24.692], [3.02, 6.107, 17.43], [5.035, 9.855, 16.673], [1.078, 5.084, 17.831], [1.296, 9.919, 19.952], [10.206, 7.458, 18.789], [3.411, 8.619, 22.685], [9.235, 9.865, 19.854], [8.654, 7.215, 23.173], [6.724, -0.027, 20.405], [9.65, 7.589, 16.301], [4.608, 4.46, 20.771], [0.693, 2.675, 16.146], [3.902, 8.178, 14.563], [10.151, 8.203, 13.56], [3.1, 3.124, 19.488], [0.258, 7.448, 11.605], [8.628, 1.902, 20.896], [9.851, 4.706, 15.281], [1.932, 4.461, 14.619], [-0.045, 0.93, 12.493], [8.206, 6.746, 14.246], [7.074, 8.554, 18.882], [2.053, 9.722, 15.666], [6.449, 1.222, 16.063], [10.248, 10.106, 15.0], [4.752, 6.893, 16.857], [9.084, 5.203, 19.344], [0.036, 10.095, 17.429]]}, "run_times": ["melt and quench of 2 cells with the learned potential PET-MAD, 64 runs (164 atoms): 2,915 to 5,634 s each on 4 vCPUs (AMD EPYC, Intel Xeon).", "r²SCAN relaxation, 128 runs (164 atoms): 361 to 2,056 s each on 16 vCPUs (AMD EPYC, Intel Xeon).", "HSE06 single point, 4 runs (164 atoms): 862 to 1,192 s each on 16 vCPUs (AMD EPYC)."]}